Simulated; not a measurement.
{"formula": "Sm2Ru2O7", "space_group": "Fd-3m", "property": "magnetic ground state among collinear orders", "method": {"name": "r²SCAN", "program": "our DFT code", "known_error": "On insulators without a U in our tests, it told rightly whether a magnet has a net moment or is an antiferromagnet in 124 of 135, missed measured ordered moments by 0.4 μB on average, and gave an order to 9 of 22 that really have none. Its competing phases and elements may have used one too. Put on one zero, their energies agreed within 0.13 meV per atom in nine of ten, but about one magnetic run in fifty ended in another state."}, "notes": ["The moments are spins alone, and a site's is that within a sphere whose radius is about 0.4 of its atom's shortest bond. That holds only a third to three quarters of a 4d or 5d ion's spin.", "A label such as O2 counts that element's sites, in the structure's order.", "Sm is calculated as trivalent, with its 4f electrons held in the core, so their moment and levels are left out. Its PAW file is pslibrary's, regenerated with an added f projector that was set by agreement with VASP.", "Sm's empty 4f level may really lie below the conduction band, and narrow the gap."], "caution": "Some of these results are doubtful; see the notes after them.", "values": {"magnetic_order_without_4f_moments": "antiferromagnetic", "kind_of_order_is_decided_in_this_method": false, "net_moment_without_4f_moments_μB_per_formula_unit": 0.0, "site_moments_without_4f_moments_μB": {"Ru": [1.17, -1.17], "O2": [0.08, -0.08, 0.0]}, "list_of_orders": [{"order": "the ground state's order (spins opposed in 2/3 of the Ru–Ru pairs at 3.64 Å and 1/3 at 6.31 Å)", "energy_meV_per_magnetic_atom": -83}, {"order": "spins opposed in 2/3 of the Ru–Ru pairs at 3.64 Å and 2/3 at 6.31 Å", "energy_meV_per_magnetic_atom": -83}, {"order": "spins opposed in half of the Ru–Ru pairs at 3.64 Å and half at 6.31 Å", "energy_meV_per_magnetic_atom": -63}, {"order": "spins opposed in 1/3 of the Ru–Ru pairs at 3.64 Å and 2/3 at 6.31 Å", "energy_meV_per_magnetic_atom": -43}, {"order": "parallel spins", "energy_meV_per_magnetic_atom": 0}]}, "structure": {"origin_choice": 2, "cell": {"a": 10.288}, "sites": [["Sm", "16c", 0, 0, 0], ["Ru", "16d", 0.5, 0.5, 0.5], ["O", "8a", 0.125, 0.125, 0.125], ["O", "48f", 0.4171, 0.125, 0.125]], "relaxed_in": "r²SCAN", "starting_structure": "a calculated one from the Materials Project"}, "ground_state": {"method": "r²SCAN", "program": "our DFT code", "energy_above_hull_meV_per_atom": 0}, "notes_on_the_results": {"notes": ["By their coarse meshes of k-points, the list's energies can be several meV off.", "The magnetic order is undecided, since the states that were compared may fill their orbitals differently. The values are for the one that ends lowest. Spins are opposed in 2/3 of the Ru–Ru pairs at 3.64 Å.", "This is the lowest state found from six collinear starts. The list's distances and energies, per Ru, are from rougher runs with fewer k-points, on the structure relaxed from parallel spins. With the two compared states relaxed and with the full k-points, this state lies 86 meV per Ru below parallel spins. The list leaves out the state without moments, which lies at +326.", "This order drops a symmetry axis through the Ru ions, whose partly filled d level can then take a filling of its orbitals that parallel spins may have missed. So its difference from parallel spins may not be a coupling of the spins, and the order is in doubt.", "In its magnetic order, a distortion shifts atoms by up to 0.02 Å, which is averaged out in the structure that is given.", "Without a U, the gap in r²SCAN of a compound with moments on an open d shell can be several times too narrow.", "The ground state leaves out spin–orbit coupling, which is strong on Ru, and can change or remove the moments, and with them the order and any gap."]}}